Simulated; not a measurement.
{"defect": "N in place of O", "place": "4.5 Å from the electrode's outer plane at interface 1, in the monoclinic HfO₂", "stack": "monoclinic HfO₂(010) between TiN(001) electrodes with 7.5 more O per nm²", "series": ["N in place of O, in a stack of monoclinic HfO₂(010) between TiN(001) electrodes with 7.5 more O per nm², by its depth"], "model": "The clean cell has 304 atoms and an area of 107 Å², with sides of 10.6 and 10.7 Å. It repeats the electrode and the oxide with no vacuum, so it's a shorted capacitor with two interfaces, whose outer planes of metal are 21.9 Å apart. The electrode is 5 atomic planes of rock-salt TiN(001). It's strained by +2.5% and −3.0% in the plane, to fit the oxide, which has r²SCAN's lattice. The oxide has 8 O atoms beyond its formula for each interface. From interface 1 to 2, its planes of 8 cations have 16, 16, 16, 16, 16, 16, 16 and 16 O atoms before, between and after them. The learned potential PET-MAD annealed its faces from 2200 K, with springs that kept the electrode whole and the layers from mixing. r²SCAN took the lowest of 3 such stacks, tried 14 local disturbances on it (none of the last round lowered it by over 0.06 eV), and relaxed its atoms and period. It is one model, and a real interface has many structures.", "method": "Plane-wave PAW DFT, with waves that fade out about a cutoff of 510 eV and end at 561, a shifted 2×2×1 k-mesh and 0.2 eV of Gaussian smearing, extrapolated to none. The meta-GGA r²SCAN and the screened hybrid HSE06 each relaxed all the atoms, and the meta-GGA LAK is a single point on r²SCAN's structures. Each functional's last run had a search for lower electronic states, and a free spin unless a note says otherwise. A hybrid gives the oxide the widest gap of these, and is the least suited to the metal. The learned potential PET-MAD relaxed 13 starts at this site. r²SCAN relaxed 1 of the resulting forms, and then the lowest with its ions moved as for a higher and a lower charge. HSE06 began from r²SCAN's lowest, from any near rival of another charge, and with those moves if a level lay near the Fermi level. Before r²SCAN's lowest form was chosen, another learned potential relaxed 64 distortions of the best so far, which gave no new form to try. The lattice is the clean stack's. Every formation energy includes r²SCAN's step to a 4×4×1 mesh, which is +0.03 eV. The oxide's band edges are its bulk's in the same functional, lined up by the potential at its inner atoms. The cell is neutral, so any charge on the defect comes from the electrodes, whose Fermi level sets it. Every value is for this cell's 9.4 × 10¹³ defects per cm², with no correction to a lone defect. Inside the oxide that density favours smaller charges, lowers a positive defect's levels and raises a negative one's. No value has vibrations or temperature.", "known_errors": "Against 10 measured barriers for electrons, in stacks with stoichiometric interfaces, HSE06 was 1.34 eV off on average (42% of their size), mostly too low. That failed our check, as it did no better between like cases than predicting no change. Against 8 measured barriers for electrons, in stacks with oxidised interfaces, HSE06 was 0.80 eV off on average (25% of their size), mostly too low. That failed our check, as it did no better between like cases than predicting no change. A defect's shift of the barrier had the measured sign in 9 of 9 cases in HSE06, as a median over sites, though 7 of those medians were under 0.1 eV. No formation energy or size of a shift was checked. Where this model's barriers differ from a real gate's, a defect inside the oxide can take another charge there, and its energy differs by about its charge times that. In r²SCAN, doubling the cell's area (at one k-point) lowered the formation energies of charged defects inside the oxide by 0.07 to 0.21 eV in HfO₂ (four cases, averaging 3.5% of their mean size) and by 0.4 to 0.5 eV in SiO₂ (three, 23%). It moved two in amorphous Al₂O₃ by −0.1 and +0.7 eV, the second of which had rebuilt the small cell's glass, and two at an interface by up to 0.06 eV. A harder search, from other random starts, agreed within 0.02 eV in 22 of 23 sampled cases, and lowered one O vacancy in a glass by 1.4 eV (23%). Both used only PET-MAD. Further starts from another learned potential lowered 5 of 50 cases by over 0.1 eV, by a median of 0.4 eV (19%) and up to 4.8, and the method says whether this case had those. No search annealed, so a lower form can still be missed, above all in a glass.", "notes": ["In HSE06 the spins of far atoms differ from the clean stack's, which adds noise to that energy."], "conventions": "A formation energy exchanges atoms with N₂ molecules and O₂ molecules. Edges and peaks count from the Fermi level, and the near atoms' places from the defect, with z rising through the oxide from interface 1 to 2. The barrier runs from the Fermi level to the oxide's conduction edge, and HSE06's is for its own relaxed stack. The bands' shift fades towards a far electrode because the two are shorted. A peak is one in the density of Kohn–Sham states on the oxide's atoms near the defect, between −5 and +2.8 eV, and isn't a charge transition level. An orbital of both spins that lay wholly on those atoms would count as two states. The defect's charge state counts from the clean site, and is inferred from the count of electrons, the spin and the electrode's gain of Bader electrons, where those agree. Other charge states are given if they were found within 0.7 eV in r²SCAN, or 0.35 in HSE06. The electrode's gain is a tenth to four fifths of the charge, since the oxide's polarisation offsets part of it, and its outer layer can take part.", "the_site_in_the_clean_stack_in_r²SCAN": [{"atom": "O146", "bonds_angstrom": ["Hf 2.07", "Hf 2.08", "Hf 2.11"], "bader_charge": -1.34}], "formation_energy_eV": {"HSE06": 4.06, "LAK": 4.26, "r²SCAN": 4.23}, "inferred_charge_state": {"HSE06": "−1", "LAK": "−1", "r²SCAN": "−1"}, "electron_barrier_of_the_clean_interface_eV": {"HSE06": 2.16, "LAK": 2.04, "r²SCAN": 1.93}, "agreement_of_the_functionals": {"formation_energy": "the same sign in all, with a spread of 0.20 eV, or 5% of its mean size"}, "relaxed_structure": {"HSE06": {"bonds_angstrom": {"N305": {"Hf136": 2.02, "Hf158": 2.06, "Hf156": 2.08, "Hf130": 2.79}}, "largest_move_of_a_host_atom_angstrom": {"within 5 Å": 0.14, "beyond": 0.11}, "near_atoms_angstrom": {"N305": [0.0, 0.0, 0.0], "Hf136": [1.14, -1.28, -1.07], "Hf158": [1.28, 0.88, 1.36], "Hf156": [-1.31, -1.32, 0.94], "O168": [-0.1, -0.49, 2.57], "O140": [-0.3, -2.56, -0.43], "O142": [-2.67, -0.02, -0.04], "O141": [2.69, -0.03, -0.23], "Hf130": [-1.96, 1.36, -1.44], "O138": [-0.97, 2.66, -0.19], "O150": [1.76, 2.4, -0.07], "O296": [1.02, -0.24, -2.86], "O293": [-1.38, -0.21, -2.71], "O126": [-0.3, 1.99, -2.47], "O151": [2.31, -2.45, 0.23], "O174": [0.34, 2.03, 2.77], "O171": [2.55, -0.47, 2.46]}}, "r²SCAN": {"bonds_angstrom": {"N305": {"Hf136": 2.03, "Hf158": 2.06, "Hf156": 2.09, "Hf130": 2.75}}, "largest_move_of_a_host_atom_angstrom": {"within 5 Å": 0.16, "beyond": 0.09}}}, "electrons": {"HSE06": {"oxide_edges_nearest_the_defect_in_the_clean_stack_eV": {"valence": -3.52, "conduction": 2.16}, "those_edges_as_the_layer_of_defects_shifts_them_eV": {"valence": -3.33, "conduction": 2.35}, "peaks_that_it_adds_in_that_gap": [{"eV": -2.75, "state": "filled", "states_on_the_near_atoms": 4.8, "mostly_on": ["N305"]}], "bader_electrons_gained_by_the_electrode": -0.37, "bader_charges": {"N305": -1.73, "Hf136": 2.68, "Hf158": 2.7, "Hf156": 2.71, "Hf130": 2.75}, "their_changes_from_the_clean_stack": {"Hf136": -0.08, "Hf158": -0.06, "Hf156": -0.07, "Hf130": 0.01}, "spin_on_the_near_atoms_muB": 0.0, "shift_of_the_oxide's_bands_eV_by_distance_from_that_interface": {"5 Å": 0.21, "9 Å": 0.23, "12 Å": 0.19, "15 Å": 0.14, "18 Å": 0.09}}, "LAK": {"oxide_edges_nearest_the_defect_in_the_clean_stack_eV": {"valence": -2.76, "conduction": 2.04}, "those_edges_as_the_layer_of_defects_shifts_them_eV": {"valence": -2.6, "conduction": 2.2}, "peaks_that_it_adds_in_that_gap": [{"eV": -2.12, "state": "filled", "states_on_the_near_atoms": 4.8, "mostly_on": ["N305"]}], "bader_electrons_gained_by_the_electrode": -0.35, "bader_charges": {"N305": -1.75, "Hf136": 2.69, "Hf158": 2.71, "Hf156": 2.72, "Hf130": 2.76}, "their_changes_from_the_clean_stack": {"Hf136": -0.07, "Hf158": -0.06, "Hf156": -0.06, "Hf130": 0.01}, "spin_on_the_near_atoms_muB": 0.0, "shift_of_the_oxide's_bands_eV_by_distance_from_that_interface": {"5 Å": 0.17, "9 Å": 0.19, "12 Å": 0.15, "15 Å": 0.11, "18 Å": 0.06}}, "r²SCAN": {"oxide_edges_nearest_the_defect_in_the_clean_stack_eV": {"valence": -2.65, "conduction": 1.93}, "those_edges_as_the_layer_of_defects_shifts_them_eV": {"valence": -2.5, "conduction": 2.09}, "peaks_that_it_adds_in_that_gap": [{"eV": -2.03, "state": "filled", "states_on_the_near_atoms": 4.7, "mostly_on": ["N305"]}], "bader_electrons_gained_by_the_electrode": -0.35, "bader_charges": {"N305": -1.7, "Hf136": 2.64, "Hf158": 2.66, "Hf156": 2.67, "Hf130": 2.71}, "their_changes_from_the_clean_stack": {"Hf136": -0.08, "Hf158": -0.06, "Hf156": -0.07, "Hf130": 0.01}, "spin_on_the_near_atoms_muB": 0.0, "shift_of_the_oxide's_bands_eV_by_distance_from_that_interface": {"5 Å": 0.17, "9 Å": 0.18, "12 Å": 0.15, "15 Å": 0.1, "18 Å": 0.06}}}, "run_times": ["search of the defect's forms with the learned potential PET-MAD (304 atoms): 227 s on 16 vCPUs (AMD EPYC).", "relaxation with r²SCAN (304 atoms): 142 s on 16 vCPUs (AMD EPYC).", "single point with r²SCAN, 4 runs (304 atoms): 328 to 2,439 s each on 32 vCPUs (AMD EPYC, AMD EPYC 9755).", "relaxation with r²SCAN, 3 runs (304 atoms): 1,098 to 1,638 s each on 32 vCPUs (AMD EPYC 9755).", "relaxations with a learned potential, and not DFT (304 atoms): 10 s on one shared H100.", "single point with HSE06, 2 runs (304 atoms): 528 to 545 s each on one H200.", "relaxation with HSE06 (304 atoms): 57 s on one H200.", "run in the DFT code that needed a larger machine (304 atoms): 4,800 s on 60 vCPUs (AMD EPYC).", "relaxation with HSE06 (304 atoms): 853 s on one H100.", "single point with HSE06 (304 atoms): 470 s on one H100.", "single point with LAK, 2 runs (304 atoms): 719 to 2,112 s each on 32 vCPUs (AMD EPYC, AMD EPYC 9755)."]}